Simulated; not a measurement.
{"formula": "Sr5Sb2O2", "space_group": "Ima2", "property": "Bader charges", "method": {"name": "r²SCAN+rVV10, with Bader's analysis of the density", "program": "our DFT code", "known_error": "In our tests on over 100 crystals, our DFT code's and VASP's mean charges of an element differed by 0.01 e in the median, and by about 0.3 e at most, in perchlorates, where our DFT code's match a calculation with all the electrons."}, "notes": ["Sites are numbered by element in the order of the structure's list, and are given only where an element's atoms differ by 0.05 e or more.", "A Bader charge is not an oxidation state: in a salt it's usually smaller, and in an alloy it also counts how the atoms share the space.", "Our own script averages the atoms' charges, and gives any maximum of the density on a bond between two like atoms of a non-metal or metalloid to those atoms.", "The values leave out spin–orbit coupling.", "The remaining notes are on the crystal's structure and ground state.", "The gap in r²SCAN+rVV10 is typically 20 to 30% too narrow, by our tests.", "With spin–orbit coupling a gap in r²SCAN+rVV10 is usually too narrow, so it needn't be nearer the real one than the gap without."], "structure": {"cell": {"a": 21.014, "b": 7.111, "c": 7.031}, "sites": [["Sr", "4b", 0.25, 0.1308, 0], ["Sr", "8c", 0.0033, 0.2488, 0.1218], ["Sr", "8c", 0.142, 0.526, 0.8827], ["Sb", "8c", 0.1112, 0.5038, 0.3676], ["O", "4a", 0, 0, 0.3727], ["O", "4b", 0.25, 0.0749, 0.3373]], "relaxed_in": "r²SCAN+rVV10", "starting_structure": "a calculated one from the Alexandria database"}, "values": {"mean_charges_e": {"Sr": 1.44, "Sb": -2.05, "O": -1.54}, "charges_of_unlike_sites_e": {"Sr1": 1.44, "Sr2": 1.4, "Sr3": 1.47}, "mean_basin_volumes_Å3": {"Sr": 20.7, "Sb": 58.7, "O": 20.7}}, "ground_state": {"method": "r²SCAN+rVV10", "program": "our DFT code", "energy_above_hull_meV_per_atom": 69, "magnetic_order": "none"}, "run_times": {"this_property": ["Our DFT code, r²SCAN+rVV10 single point with Bader charges (18 atoms, 72 k-points): 27 s on 16 vCPUs (AMD EPYC)."]}}